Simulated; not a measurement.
{"formula": "Li6AuSn", "space_group": "R-3m", "property": "relaxed structure and formation energy", "method": {"name": "r²SCAN", "program": "dft", "known_error": "On alloys and other crystals with few anions or none in our tests, it missed measured formation enthalpies by 0.05 eV per atom and volumes by 1.5% on average. Its competing phases and elements may have used any of our builds. Put on one zero, their energies agreed within 0.13 meV per atom in nine of ten, but about one magnetic run in fifty ended in another state."}, "notes": ["A learned potential took the relaxation's first steps, and DFT finished it. No distortion of lower symmetry was looked for, except any that an order of spins or orbitals brings, so the crystal may be unstable against one.", "The values with spin–orbit coupling rest on a further run, with no atom moved. All the others leave it out.", "The hull is built from a list of measured and predicted phases of these elements, in the same method. Most of those were relaxed by a learned potential and then loosely by DFT, which in a few left the potential's cell as it was.", "In our tests the cohesive energies of 22 transition metals missed by 0.4 eV per atom on average, and a compound carries its elements' errors in proportion.", "The states at the Fermi level are averaged over about 0.1 eV.", "A label such as Li1 counts that element's sites, in the structure's order.", "The formation energy is relative to bcc Li, fcc Au and grey Sn.", "Our list of phases has no other structure of this formula, so none was compared.", "r²SCAN puts grey tin, the reference for Sn, about 0.1 eV per atom too far below white tin, the metal (against the real difference in Mehl et al., arXiv:2010.07168). So a metal's formation energy can be about 0.1 eV too high for each Sn atom, as our fit to measured intermetallics also finds, with a wide scatter. That changes its energy above the hull only where elemental Sn is a competing phase."], "values": {"formation_energy_eV_per_atom": -0.409, "energy_above_hull_meV_per_atom": 12, "cohesive_energy_eV_per_atom": 2.43, "band_gap_eV": 0.0, "states_at_fermi_level_per_eV_per_atom": 0.25, "unenhanced_sommerfeld_coefficient_mJ_per_K2_per_mol_of_atoms": 0.59, "density_g_per_cm3": 4.46, "volume_Å3_per_atom": 16.64, "magnetic_order": "none", "formation_energy_with_spin_orbit_eV_per_atom": -0.41, "band_gap_with_spin_orbit_eV": 0.0, "states_at_fermi_level_with_spin_orbit_per_eV_per_atom": 0.24, "dimensions_of_bonding": 3, "is_polar": false, "nearest_neighbours_Å": {"Li–Au": 2.66, "Li–Li": 2.66, "Li–Sn": 2.83}, "neighbours": {"Li1": "7 Li (1 at 2.66, 3 at 2.72 and 3 at 3.21 Å), 1 Au at 2.66 Å and 3 Sn at 2.83 Å", "Li2": "8 Li at 2.66 to 2.90 Å and 3 Sn at 3.12 Å", "Li3": "3 Au at 2.77 Å, 1 Sn at 2.84 Å and 10 Li at 2.85 to 3.21 Å", "Au": "8 Li (2 at 2.66 and 6 at 2.77 Å) [cube]", "Sn": "14 Li (6 at 2.83, 2 at 2.84 and 6 at 3.12 Å)"}, "lowest_mixture_of_other_formulas": [{"formula": "Li17Sn4", "space_group": "F-43m", "share_of_atoms": 0.525, "formation_energy_eV_per_atom": -0.391, "structure_is_from": "the Materials Project"}, {"formula": "Li2Au", "space_group": "Pnma", "share_of_atoms": 0.375, "formation_energy_eV_per_atom": -0.46, "structure_is_by_analogy": true}, {"formula": "Li3Sn", "space_group": "R-3m", "share_of_atoms": 0.1, "formation_energy_eV_per_atom": -0.432, "structure_is_from": "our own calculations"}], "energy_above_that_mixture_meV_per_atom": 12}, "structure": {"cell": {"a": 4.577, "c": 22.016}, "sites": [["Li", "6c", 0, 0, 0.1209], ["Li", "6c", 0, 0, 0.2417], ["Li", "6c", 0, 0, 0.3712], ["Au", "3a", 0, 0, 0], ["Sn", "3b", 0, 0, 0.5]], "relaxed_in": "r²SCAN", "before_relaxation": {"source": "a calculated one from the Alexandria database", "space_group": "R-3m", "cell": {"a": 4.588, "c": 22.081}, "sites": [["Li", "6c", 0, 0, 0.1212], ["Li", "6c", 0, 0, 0.2427], ["Li", "6c", 0, 0, 0.3714], ["Au", "3a", 0, 0, 0], ["Sn", "3b", 0, 0, 0.5]]}}, "notes_on_the_results": {"notes": ["The relaxed crystal is itself among the listed phases, one from Alexandria.", "No lower state came from starting with parallel or opposed spins."]}, "run_times": {"relaxation_and_ground_state": ["The learned potential PET-MAD, first guess at the structure, which DFT may not use (8 atoms): 10 s on 4 vCPUs (AMD EPYC).", "r²SCAN single point, 8 runs: from 5 s (8 atoms, 108 k-points, spin-polarised) to 23 s (16 atoms, 128 k-points, spin-polarised, light settings) on 4 vCPUs (Intel Xeon), summing to 1.7 min.", "r²SCAN single point, 2 runs (16 atoms, 128 k-points, spin-polarised, light settings): 11 to 13 s each on 16 vCPUs (Intel Xeon).", "r²SCAN relaxation (8 atoms, 256 k-points, 5 steps): 12 s on 4 vCPUs (Intel Xeon).", "r²SCAN relaxation (8 atoms, 864 k-points, 4 steps): 3 s on 16 vCPUs (AMD EPYC).", "r²SCAN single point with band energies (8 atoms, 392 k-points, bands at 168 k-points): 6 s on 16 vCPUs (Intel Xeon).", "r²SCAN single point with density of states (8 atoms, 196 k-points, 1,568-point k-mesh for the density of states): 11 s on 4 vCPUs (Intel Xeon).", "r²SCAN+SOC single point with density of states (8 atoms, 196 k-points, 1,568-point k-mesh for the density of states): 15 s on 16 vCPUs (Intel Xeon).", "Together these used 22 vCPU-minutes."]}}